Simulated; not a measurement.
{"material": "amorphous SiO₂/largely crystalline HfO₂ with an oxide layer of 50% Be and 50% Y", "family": "dipole layers between amorphous silica and largely crystalline hafnia", "design": {"dopant": "Be", "codopant": "Y", "share": 50}, "added_cations_1e14_per_cm2": {"Be": 3.63, "Y": 3.63}, "method": "Learned potentials made this structure. NEP89 quenched the two films, and PET-MAD relaxed them, and then, with every mass set to 25 u, melted the middle of the stack at 5000 K, held it at 3200 K for 4.5 ps, cooled it to 1400 K in 9 ps and then to 100 K, and relaxed it. r²SCAN at 500 eV (PAW, Γ point, dipole correction) then relaxed it for up to 12 steps, towards 0.12 eV/Å. Atoms tagged 0 stayed where the potentials put them, and those tagged 2 moved as one body. The undoped stacks' and crystalline oxides' values were calculated beforehand in the DFT code, with the same PAW files. A threshold shift is the vacuum step of a blank, which is the same stack with a layer of HfO₂, less this stack's.", "check_against_measurements": "This method missed its check: for six elements, differences between mean shifts were 0.32 V off, where 0.25 was allowed and predicting no change gives 0.44. That supports a large change's direction, and not its size. The other quantities are unchecked. No measured shift was compared for Be. Measured with Y alone, in other stacks: −0.14 V for 0.1 nm of its oxide, and −0.22 V for 0.7 nm (Zheng et al., IEEE Transactions on Electron Devices, 2022).", "limits": "There is no silicon channel, gate metal or fixed charge, and the layer was put at the interface by hand. The potentials have no explicit long-range electrostatics. PET-MAD's energies favour large dipoles more than r²SCAN's do, so it probably exaggerates differences between layers. The slab's free faces can set its gap. The melt's height is fixed by an assumed volume for each oxide, which the added thickness mostly repeats.", "note": "This is one small glass. Its step scatters from glass to glass by 0.6 to 1.2 V, depending on the layer, so only the mean of many is a prediction. A state's shares are as the DFT code divides it among the atoms, and another division would give other shares.", "zero_of_the_shifts": "The blank only adds HfO₂ to HfO₂, which should shift nothing, yet its vacuum step lies 0.26 ± 0.05 V from that of the stack with no layer, for an unknown cause. So the zero of these shifts is unsure by about that much, and those from the blank were mostly more negative than the measured ones. This layer's mean shift is negative from the blank and positive from the stack with no layer, so the calculation doesn't show which way it moves a threshold.", "threshold_shift_of_all_cells_V": {"mean": -0.148, "standard_error": 0.07, "cells": 128, "mean_from_the_stack_with_no_layer": 0.117}, "r2SCAN": {"vacuum_step_hafnia_less_silica_eV": -1.81, "slab_gap_eV": 4.407, "highest_filled_state_shares": {"O": 0.94, "Si": 0.02, "Hf": 0.01, "Be": 0.02, "Y": 0.01}, "lowest_empty_state_shares": {"O": 0.4, "Si": 0.0, "Hf": 0.6, "Be": 0.0, "Y": 0.0}, "threshold_shift_V": 0.459, "largest_force_left_eV_per_angstrom": 0.11, "dopants": {"Be": {"effective_coordination_number": 3.17, "oxygen_bond_angstrom": 1.578, "share_of_its_oxygens_on_Si": 0.44, "share_of_its_oxygens_on_Hf": 0.33}, "Y": {"effective_coordination_number": 5.16, "oxygen_bond_angstrom": 2.267, "share_of_its_oxygens_on_Si": 0.53, "share_of_its_oxygens_on_Hf": 0.47}}, "Si_O_Si_bridges": 43, "oxygens_on_one_Si": 10, "O_O_bonds": 0}, "structure_from_the_learned_potentials": {"cell_angstrom": [10.5, 10.5, 28.0], "elements": "O O O O Si O O Si O Si O Si O O O O O Si Si O O Si Si Si O Si O O O Si O O O Si Si O O O Si O Si O O Si O Si O O Si O O O O O Si O O O O O O Si O Si Si O O O Si O O Si O O Hf O O O O O Hf O Hf Hf O O O Hf Hf O Hf Hf O O Hf Hf O O O O O O O O O Hf O O Hf Hf O O O O O O O Hf O O O Hf Hf Hf O Hf Hf O O O Hf O O O Hf O O O Hf O Hf O Hf O O O O O Be Y O O Be Y Be O Y O O O Be Y", "tags": "111010101100111010101010011111110101000001110000000000011001110011110001112212122212112122222111111122121221212212112121112111222212211221112122111111111111111111", "positions_angstrom": [[9.049, 2.096, 12.695], [8.178, 8.274, 9.898], [1.005, 2.636, 13.349], [5.884, 2.443, 5.578], [2.013, 1.312, 13.1], [0.564, 1.267, 5.493], [6.665, 1.808, 11.92], [8.22, 1.629, 8.378], [8.588, 5.898, 9.469], [2.078, 5.524, 10.11], [4.979, 0.571, 7.343], [3.121, 4.092, 7.76], [6.928, 9.638, 11.676], [0.804, 9.219, 9.908], [10.001, 1.745, 15.204], [8.508, 2.124, 5.338], [8.976, 8.584, 12.8], [9.2, 8.319, 5.955], [1.63, 8.127, 9.073], [8.0, 7.351, 5.349], [5.43, 0.587, 10.063], [5.835, 0.018, 8.596], [8.399, 9.075, 11.327], [1.862, 1.843, 8.855], [3.276, 1.653, 5.709], [4.585, 7.767, 9.13], [8.407, 2.027, 9.923], [3.192, 5.065, 9.037], [1.703, 4.009, 10.791], [9.941, 2.722, 13.909], [8.033, 4.085, 11.345], [1.1, 6.588, 9.396], [7.012, 6.582, 7.626], [8.514, 5.61, 11.069], [3.934, 6.487, 6.248], [3.146, 8.373, 9.597], [9.583, 1.3, 7.575], [5.411, 6.386, 5.553], [4.66, 1.943, 6.527], [0.157, 7.94, 5.306], [6.974, 6.236, 6.025], [1.227, 0.234, 12.15], [3.19, 2.134, 9.747], [8.04, 2.49, 11.441], [1.915, 0.639, 7.763], [9.534, 1.0, 5.971], [1.792, 3.168, 7.892], [2.84, 7.321, 5.388], [8.152, 7.243, 8.586], [7.395, 0.229, 8.19], [2.162, 9.77, 5.502], [4.149, 7.168, 7.689], [7.429, 4.682, 5.706], [3.195, 5.057, 6.473], [1.643, 8.293, 5.885], [4.888, 0.029, 12.818], [5.186, 6.861, 10.338], [9.048, 9.944, 5.704], [7.467, 2.858, 7.62], [7.436, 6.49, 11.949], [4.308, 4.239, 11.314], [5.89, 0.395, 11.638], [4.41, 3.12, 7.617], [1.981, 0.748, 6.118], [3.232, 3.127, 11.03], [0.702, 1.406, 9.89], [5.645, 8.92, 8.721], [3.139, 2.152, 12.3], [7.337, 3.072, 6.012], [9.196, 7.953, 7.558], [1.437, 8.235, 7.482], [0.429, 0.044, 10.743], [5.49, 8.65, 17.012], [0.263, 8.918, 18.996], [2.042, 0.567, 22.266], [0.289, 6.965, 22.69], [7.334, 3.419, 19.034], [2.045, 9.814, 20.682], [7.322, 8.608, 18.874], [5.542, 9.821, 20.679], [9.041, 0.568, 22.264], [5.542, 7.294, 20.879], [8.895, 9.943, 18.588], [5.542, 0.571, 22.263], [9.413, 9.104, 16.816], [9.789, 4.314, 14.12], [5.542, 2.044, 20.873], [7.426, 2.142, 17.244], [7.293, 8.408, 21.162], [7.292, 4.525, 22.636], [5.541, 5.82, 22.267], [0.293, 3.153, 21.164], [3.793, 4.524, 22.639], [0.308, 3.466, 18.935], [7.121, 7.319, 17.129], [0.243, 2.414, 17.077], [7.064, 0.644, 18.566], [7.214, 5.905, 18.739], [5.548, 6.062, 16.856], [5.526, 3.09, 17.17], [0.292, 4.523, 22.636], [9.042, 7.289, 20.87], [1.688, 1.017, 17.521], [7.295, 6.968, 22.689], [8.983, 6.399, 17.041], [7.293, 3.157, 21.162], [2.042, 7.286, 20.876], [7.624, 7.918, 15.204], [3.791, 8.406, 21.166], [8.996, 4.901, 18.548], [7.292, 9.775, 22.637], [0.29, 9.773, 22.633], [9.9, 5.887, 11.892], [2.042, 2.036, 20.875], [4.625, 0.538, 16.703], [3.803, 8.619, 18.976], [3.79, 6.966, 22.694], [5.552, 4.705, 18.508], [9.043, 2.039, 20.875], [2.084, 3.463, 16.958], [3.735, 3.424, 19.043], [2.029, 4.843, 18.51], [3.791, 3.157, 21.164], [3.832, 7.355, 17.146], [3.855, 7.777, 15.087], [2.136, 9.903, 18.609], [2.041, 5.817, 22.268], [5.541, 4.572, 20.681], [3.791, 1.716, 22.69], [3.793, 9.774, 22.639], [3.61, 2.084, 17.505], [7.291, 1.718, 22.688], [9.039, 9.817, 20.679], [2.084, 8.656, 17.07], [5.393, 10.036, 18.479], [9.043, 4.566, 20.678], [0.292, 1.714, 22.694], [2.599, 5.741, 14.162], [0.273, 7.464, 17.144], [2.047, 6.175, 16.782], [9.042, 5.819, 22.262], [0.334, 7.017, 15.089], [0.293, 8.402, 21.161], [2.044, 4.565, 20.683], [2.52, 0.636, 14.439], [3.786, 5.902, 18.655], [9.357, 10.355, 11.004], [7.375, 0.84, 15.734], [1.744, 6.35, 15.25], [1.155, 4.919, 12.836], [8.947, 3.588, 16.977], [0.34, 6.041, 18.681], [3.883, 6.664, 13.985], [8.643, 9.916, 14.878], [4.115, 5.764, 11.625], [3.774, 0.716, 19.022], [4.294, 9.95, 14.786], [2.596, 6.215, 11.459], [4.86, 6.51, 12.805], [9.404, 1.22, 17.935], [5.939, 6.832, 11.75], [8.864, 6.627, 13.911]]}, "structure_after_r2SCAN": {"cell_angstrom": [10.5, 10.5, 28.0], "elements": "O O O O Si O O Si O Si O Si O O O O O Si Si O O Si Si Si O Si O O O Si O O O Si Si O O O Si O Si O O Si O Si O O Si O O O O O Si O O O O O O Si O Si Si O O O Si O O Si O O Hf O O O O O Hf O Hf Hf O O O Hf Hf O Hf Hf O O Hf Hf O O O O O O O O O Hf O O Hf Hf O O O O O O O Hf O O O Hf Hf Hf O Hf Hf O O O Hf O O O Hf O O O Hf O Hf O Hf O O O O O Be Y O O Be Y Be O Y O O O Be Y", "tags": "111010101100111010101010011111110101000001110000000000011001110011110001112212122212112122222111111122121221212212112121112111222212211221112122111111111111111111", "positions_angstrom": [[8.8, 2.065, 12.536], [8.043, 8.308, 9.872], [0.768, 2.6, 13.196], [5.884, 2.443, 5.578], [1.875, 1.364, 13.045], [0.564, 1.267, 5.493], [6.383, 1.952, 11.855], [8.22, 1.629, 8.378], [8.592, 5.926, 9.461], [2.028, 5.53, 10.087], [4.979, 0.571, 7.343], [3.121, 4.092, 7.76], [6.975, 9.863, 11.769], [0.776, 9.216, 9.881], [9.657, 1.616, 14.935], [8.508, 2.124, 5.338], [8.922, 8.582, 12.674], [9.2, 8.319, 5.955], [1.609, 8.123, 9.066], [8.0, 7.351, 5.349], [5.376, 0.592, 10.021], [5.835, 0.018, 8.596], [8.347, 9.139, 11.252], [1.862, 1.843, 8.855], [3.276, 1.653, 5.709], [4.555, 7.779, 9.124], [8.295, 2.032, 9.917], [3.158, 5.077, 9.028], [1.636, 4.023, 10.755], [9.701, 2.674, 13.718], [7.814, 4.139, 11.257], [1.05, 6.595, 9.378], [7.012, 6.582, 7.626], [8.395, 5.627, 11.039], [3.934, 6.487, 6.248], [3.118, 8.379, 9.594], [9.583, 1.3, 7.575], [5.411, 6.386, 5.553], [4.66, 1.943, 6.527], [0.157, 7.94, 5.306], [6.974, 6.236, 6.025], [1.201, 0.21, 12.108], [3.169, 2.14, 9.772], [7.789, 2.556, 11.353], [1.915, 0.639, 7.763], [9.534, 1.0, 5.971], [1.792, 3.168, 7.892], [2.84, 7.321, 5.388], [8.152, 7.243, 8.586], [7.395, 0.229, 8.19], [2.162, 9.77, 5.502], [4.149, 7.168, 7.689], [7.429, 4.682, 5.706], [3.195, 5.057, 6.473], [1.643, 8.293, 5.885], [4.687, -0.014, 12.648], [5.12, 6.86, 10.33], [9.048, 9.944, 5.704], [7.467, 2.858, 7.62], [7.32, 6.521, 11.899], [4.258, 4.261, 11.294], [5.768, 0.462, 11.593], [4.41, 3.12, 7.617], [1.981, 0.748, 6.118], [3.16, 3.171, 11.026], [0.68, 1.422, 9.87], [5.621, 8.925, 8.725], [3.015, 2.247, 12.325], [7.337, 3.072, 6.012], [9.196, 7.953, 7.558], [1.437, 8.235, 7.482], [0.406, 0.047, 10.694], [4.988, 8.784, 16.551], [-0.229, 9.007, 18.579], [1.534, 0.688, 21.833], [-0.218, 7.086, 22.257], [6.824, 3.54, 18.611], [1.538, 9.934, 20.249], [6.808, 8.718, 18.423], [5.035, 9.942, 20.245], [8.533, 0.689, 21.831], [5.034, 7.415, 20.446], [8.417, 10.033, 18.156], [5.034, 0.691, 21.829], [8.92, 9.147, 16.399], [9.583, 4.241, 14.038], [5.034, 2.165, 20.439], [6.88, 2.222, 16.815], [6.785, 8.528, 20.729], [6.785, 4.646, 22.202], [5.034, 5.941, 21.834], [-0.214, 3.274, 20.731], [3.286, 4.645, 22.206], [-0.193, 3.589, 18.53], [6.668, 7.459, 16.673], [-0.242, 2.504, 16.724], [6.602, 0.752, 18.176], [6.786, 6.027, 18.256], [5.053, 6.212, 16.476], [5.045, 3.252, 16.732], [-0.216, 4.644, 22.202], [8.535, 7.41, 20.436], [1.211, 1.143, 17.146], [6.787, 7.088, 22.256], [8.522, 6.447, 16.414], [6.785, 3.278, 20.728], [1.534, 7.407, 20.443], [7.113, 8.064, 14.777], [3.283, 8.526, 20.733], [8.51, 4.982, 18.079], [6.785, 9.896, 22.204], [-0.217, 9.894, 22.2], [9.754, 5.867, 11.882], [1.534, 2.157, 20.441], [4.361, 0.723, 16.364], [3.325, 8.742, 18.582], [3.282, 7.087, 22.261], [5.092, 4.813, 18.084], [8.536, 2.16, 20.441], [1.575, 3.578, 16.532], [3.23, 3.506, 18.584], [1.558, 4.929, 18.092], [3.284, 3.277, 20.731], [3.371, 7.438, 16.91], [3.187, 7.781, 14.801], [1.631, 10.031, 18.196], [1.534, 5.937, 21.834], [5.034, 4.693, 20.247], [3.284, 1.837, 22.257], [3.286, 9.895, 22.206], [3.128, 2.179, 17.031], [6.783, 1.838, 22.254], [8.532, 9.938, 20.246], [1.61, 8.786, 16.684], [4.932, 10.164, 18.073], [8.535, 4.687, 20.245], [-0.216, 1.835, 22.26], [2.464, 5.621, 14.07], [-0.151, 7.552, 16.719], [1.662, 6.307, 16.512], [8.534, 5.94, 21.828], [0.162, 7.121, 14.715], [-0.215, 8.523, 20.728], [1.537, 4.686, 20.25], [2.388, 0.793, 14.433], [3.344, 5.991, 18.362], [9.331, 10.377, 10.9], [6.934, 0.943, 15.314], [1.718, 6.708, 14.91], [0.98, 4.896, 12.816], [8.42, 3.626, 16.559], [-0.194, 6.13, 18.221], [3.657, 6.596, 13.835], [8.21, 10.022, 14.422], [4.033, 5.77, 11.591], [3.284, 0.82, 18.564], [4.073, 9.918, 14.595], [2.526, 6.227, 11.437], [4.76, 6.518, 12.791], [8.953, 1.308, 17.611], [5.833, 6.827, 11.732], [8.654, 6.651, 13.846]]}, "run_times": ["melt and quench of 2 cells with the learned potential PET-MAD, 64 runs (162 atoms): 2,547 to 5,842 s each on 4 vCPUs (AMD EPYC, Intel Xeon).", "r²SCAN relaxation, 128 runs (162 atoms): 96 to 943 s each on 16 vCPUs (AMD EPYC, Intel Xeon).", "HSE06 single point, 4 runs (162 atoms): 410 to 901 s each on 16 vCPUs (AMD EPYC, Intel Xeon)."]}